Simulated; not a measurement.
{"formula": "BaPrNpO6", "space_group": "P-31c", "property": "band gap", "method": {"name": "HSE06, without phonons or spin–orbit coupling, but for the values that name the coupling", "program": "our DFT code", "known_error": "In our three tests on gaps that end in an empty f level, HSE06 without spin–orbit coupling lay 0 to 1.1 eV above the measured optical gap."}, "notes": ["Real 4f levels can lie within the gap, and absorb light below it.", "The remaining notes are on the crystal's structure and ground state.", "Pr is calculated as trivalent, with its 4f electrons held in the core, so their moment and levels are left out. Its PAW file is pslibrary's, regenerated with an added f projector that was set by agreement with VASP.", "The ground state's values with spin–orbit coupling are our DFT code's without it, plus the changes that VASP finds in r²SCAN, since our DFT code can't add it with our PAW files that hold 4f electrons in the core."], "caution": "The crystal's structure or ground state is in some doubt; see the notes after the results.", "structure": {"cell": {"a": 6.068, "c": 10.366}, "sites": [["Ba", "2b", 0, 0, 0], ["Pr", "2c", "1/3", "2/3", 0.25], ["Np", "2d", "2/3", "1/3", 0.25], ["O", "12i", 0.0452, 0.3962, 0.645]], "relaxed_in": "r²SCAN", "starting_structure": "a calculated one from the Alexandria database"}, "values": {"band_gap_eV": 3.2, "gap_type": "direct", "valence_top_at": "M", "conduction_bottom_at": "M", "least_direct_gap_eV": 3.2, "band_gap_with_spin_orbit_eV": 2.83, "least_direct_gap_with_spin_orbit_eV": 2.84}, "ground_state": {"method": "r²SCAN", "program": "our DFT code", "energy_above_hull_meV_per_atom": 106, "band_gap_eV": 1.5, "band_gap_with_spin_orbit_eV": 1.13, "magnetic_order_without_4f_moments": "none"}, "notes_on_the_results": {"notes": ["The conduction bands are as low at Γ, to within 0.01 eV.", "The gap with spin–orbit coupling is HSE06's, less the 0.37 eV that the coupling takes from the gap in VASP's r²SCAN on this structure. That is only an estimate, and may be too wide, since VASP's band edges weren't searched for. The least direct gap with it is estimated in the same way. The coupling can't be added in our DFT code, since our PAW files with 4f electrons in the core are only scalar-relativistic.", "The remaining notes are on the crystal's structure and ground state.", "Pr's filled 4f level can really lie above the anions' bands, and narrow the gap greatly. Pr₂O₃'s measured optical gap is 3.9 eV (quoted by Boust et al., arXiv:2110.00400), while in our test HSE06 gave 5.3 with Pr's 4f shell frozen. Pr is really tetravalent in oxides such as PrO₂, but is held trivalent here. By this crystal's formula, its anions need more than three electrons from each Pr, so it may really hold Pr⁴⁺, with another gap, a smaller volume and a lower energy.", "The ground state's band edges weren't searched for again with spin–orbit coupling, so its gap with that may be too wide."]}, "run_times": {"this_property": ["Our DFT code, HSE06 single point with band energies (18 atoms, 48 k-points, bands at 3 k-points): 2.7 min on 16 vCPUs (Intel Xeon)."]}}